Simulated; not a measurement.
{"series": "Sc on Mo's site in different crystals", "what_changes": "the host, in order of its band gap", "about": "These values are gathered from the members' own records, and the series may have further members that aren't given here. A pair of members is compared in the methods that have both. The methods disagree on it if two put it in opposite orders, each by more than any stated margin, and it's otherwise too close to tell if one is within that margin. Signs are counted likewise. A percentage is null where the mean size is within the margin. Agreement between methods doesn't show that they're right.", "quantities": [{"quantity": "the acceptor level, at which it turns negative, in eV above the valence-band top", "methods_and_checks": ["Each member is one guest atom in a supercell at one k-point, corrected for the cell's size, and usually by a larger cell in r²SCAN, which in narrow gaps has four. With VASP its structures were searched for in PBEsol and relaxed in r²SCAN, with rVV10 where that is named. The hybrids HSE06 and DD-RSH-CAM, in our DFT code, start mainly from those and from each other's, and r²SCAN's levels are set against HSE06's band edges, so the three aren't independent. Spin–orbit coupling is left out. Where an element has several sites, members may be on different ones. A value that isn't settled is left out, and the members' own records have further doubts. On 104 measured levels r²SCAN was 14% of the gap off on average, which passed our mark. It missed on 3d metals on a site and in Ge. On 105 measured levels HSE06 was 13% of the gap off on average, which passed our mark. It missed on 3d metals on a site, on interstitials and in Ge. On 98 measured levels DD-RSH-CAM was 16% of the gap off on average, which passed our mark. It missed on 3d metals on a site, on interstitials, in Ge, on single acceptors, on interstitial hydrogen and on 3d metals. The tests of the method as it's run here weren't blind: the calculation, and our rules for which values count, were refined after results on those cases had been seen, though nothing was fitted to them. In earlier blind tests against measurement, all three passed our mark on hydrogen and missed it on single donors, and r²SCAN passed it on 3d metals and missed it on single acceptors. A level in the gap is never negative, so the tally of signs says nothing here."], "members": [{"member": "MoTe2 (P6_3/mmc)", "r²SCAN+rVV10": 0.48, "HSE06": 0.37, "DD-RSH-CAM": 0.37}, {"member": "MoSe2 (P6_3/mmc)", "r²SCAN+rVV10": 0.33, "HSE06": 0.26, "DD-RSH-CAM": 0.28}, {"member": "MoS2 (P6_3/mmc)", "note": "A hydrogen-like model gives it in HSE06 and DD-RSH-CAM.", "r²SCAN+rVV10": 0.13, "HSE06": 0.09, "DD-RSH-CAM": 0.09}, {"member": "MoS2 (R3m)", "note": "A hydrogen-like model gives it in each method.", "r²SCAN+rVV10": 0.08, "HSE06": 0.08, "DD-RSH-CAM": 0.08}], "agreement": {"margin": 0.05, "all methods": {"on_each_member's_sign": {"agree": 4, "disagree": 0}, "on_each_pair's_order": {"agree": 5, "disagree": 0, "too_close_to_tell": 1}}, "HSE06 against r²SCAN+rVV10": {"on_each_member's_sign": {"agree": 4, "disagree": 0}, "on_each_pair's_order": {"agree": 5, "disagree": 0, "too_close_to_tell": 1}, "mean_difference": -0.055, "mean_absolute_difference_as_percent_of_the_mean_size": 21.6, "mean_absolute_difference_in_changes_between_members_as_percent_of_their_mean_size": 25.7}, "DD-RSH-CAM against r²SCAN+rVV10": {"on_each_member's_sign": {"agree": 4, "disagree": 0}, "on_each_pair's_order": {"agree": 5, "disagree": 0, "too_close_to_tell": 1}, "mean_difference": -0.05, "mean_absolute_difference_as_percent_of_the_mean_size": 19.6, "mean_absolute_difference_in_changes_between_members_as_percent_of_their_mean_size": 24.3}}}, {"quantity": "formation energy from the elements at 0 K, with the Fermi level in mid-gap, in eV", "methods_and_checks": ["The guest comes from its element at 0 K, and any atom that it replaces returns to its own, so no compound limits their chemical potentials. The Fermi level is in the middle of HSE06's gap, and each method has its own lowest charge there. The elements have r²SCAN's structures and magnetic orders in each method, but for weak moments and moves worth under 0.05 eV, and any change that r²SCAN found in a larger supercell is added in each. Unless it's noted otherwise, the r²SCAN and rev-vdW-DF2 values are VASP's, shifted by our DFT code's difference from it on single points in r²SCAN. The HSE06 value comes from the same code and supercells as its levels, with no dispersion forces. The rev-vdW-DF2 value comes from single points in VASP on r²SCAN's structures and spins, at each charge within 0.5 eV of the lowest in r²SCAN. HSE06's and rev-vdW-DF2's formation energies haven't been checked against measurements."], "members": [{"member": "MoTe2 (P6_3/mmc)", "note": "HSE06's value rests on elemental Mo and Sc, and a hybrid is poorly suited to a metal with partly filled d bands.", "r²SCAN+rVV10": -0.94, "HSE06": -1.02, "rev-vdW-DF2": -0.81}, {"member": "MoSe2 (P6_3/mmc)", "note": "The charge in mid-gap is −1 in r²SCAN+rVV10, −2 in HSE06, −2 in rev-vdW-DF2. HSE06's value rests on elemental Mo and Sc, and a hybrid is poorly suited to a metal with partly filled d bands.", "r²SCAN+rVV10": -0.6, "HSE06": -0.62, "rev-vdW-DF2": -0.47}, {"member": "MoS2 (P6_3/mmc)", "note": "The charge in mid-gap is −1 in r²SCAN+rVV10, −2 in HSE06, −1 in rev-vdW-DF2. HSE06's value rests on elemental Mo and Sc, and a hybrid is poorly suited to a metal with partly filled d bands.", "r²SCAN+rVV10": -0.42, "HSE06": -0.31, "rev-vdW-DF2": -0.39}, {"member": "MoS2 (R3m)", "note": "The charge in mid-gap is −1 in r²SCAN+rVV10, −2 in HSE06, −1 in rev-vdW-DF2. HSE06's value rests on elemental Mo and Sc, and a hybrid is poorly suited to a metal with partly filled d bands.", "r²SCAN+rVV10": -0.41, "HSE06": -0.35, "rev-vdW-DF2": -0.36}], "agreement": {"margin": 0.1, "all methods": {"on_each_member's_sign": {"agree": 4, "disagree": 0}, "on_each_pair's_order": {"agree": 4, "disagree": 0, "too_close_to_tell": 2}}, "HSE06 against r²SCAN+rVV10": {"on_each_member's_sign": {"agree": 4, "disagree": 0}, "on_each_pair's_order": {"agree": 5, "disagree": 0, "too_close_to_tell": 1}, "mean_difference": 0.0175, "mean_absolute_difference_as_percent_of_the_mean_size": 11.4, "mean_absolute_difference_in_changes_between_members_as_percent_of_their_mean_size": 36.7}, "rev-vdW-DF2 against r²SCAN+rVV10": {"on_each_member's_sign": {"agree": 4, "disagree": 0}, "on_each_pair's_order": {"agree": 4, "disagree": 0, "too_close_to_tell": 2}, "mean_difference": 0.085, "mean_absolute_difference_as_percent_of_the_mean_size": 14.3, "mean_absolute_difference_in_changes_between_members_as_percent_of_their_mean_size": 21.5}}}]}